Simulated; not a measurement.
{"formula": "SrCrF5", "space_group": "C2/c", "property": "a calculation that gave no result", "of": {"calculation": "magnetocrystalline anisotropy", "settings": {"functional": "r2SCAN", "self-consistent": false}}, "method": {"name": "magnetocrystalline anisotropy, for the crystal as relaxed in r²SCAN+U (U = 1 eV on Cr)", "program": "dft"}, "notes": ["The remaining notes are on the crystal's structure and ground state.", "In our tests on five chlorides and bromides, the gap in r²SCAN with a U was up to 1.5 eV too narrow. We have tested no fluoride, whose gap may be several eV too narrow.", "r²SCAN+U can choose the wrong magnetic order, or give one to a crystal that really has none."], "caution": "The crystal's structure or ground state is in some doubt; see the notes after the results.", "structure": {"cell": {"a": 9.302, "b": 6.72, "c": 7.722, "beta": 114.58}, "sites": [["Sr", "4e", 0, 0.453, 0.25], ["Cr", "4a", 0, 0, 0], ["F", "4e", 0, 0.0628, 0.25], ["F", "8f", 0.0115, 0.282, -0.0281], ["F", "8f", 0.2209, 0.0191, 0.6128]], "relaxed_in": "r²SCAN+U (U = 1 eV on Cr)", "starting_structure": "a calculated one from the Open Quantum Materials Database"}, "ground_state": {"method": "r²SCAN+U", "program": "dft", "energy_above_hull_meV_per_atom": 25, "magnetic_order": "antiferromagnetic"}, "notes_on_the_results": {"notes": ["The anisotropy is not settled, since second variation comes out unstable, and self-consistent runs alone aren't made for an order of so low a symmetry. The finest k-mesh has 48 points, with a smearing of 0.05 eV. An unstable response may be the method's fault, or the calculated collinear order may be no minimum.", "The remaining notes are on the crystal's structure and ground state.", "The crystal's relaxation moved far from the starting structure.", "The crystal lies 25 meV per atom above another structure of this formula, one built by analogy with a form of BaCrF₅, in space group P2_12_12_1.", "In rougher runs, whose k-points may differ, another magnetic order lies only 2.7 meV per Cr above the one that is given, and has a gap in r²SCAN+U that is about 0.4 eV narrower."]}, "run_times": {"this_calculation": ["r²SCAN single point with force-theorem magnetic anisotropy, stopped by an error, 3 runs (14 atoms, 48 k-points, spin-polarised): 37 to 66 s each on 16 vCPUs (Intel Xeon), summing to 2.4 min.", "r²SCAN single point (14 atoms, 48 k-points, spin-polarised): 37 s on 4 vCPUs (Intel Xeon).", "pymatgen, Ewald sums of magnetic dipoles: 1 s on 4 vCPUs (AMD EPYC).", "Together these used 41 vCPU-minutes."]}}